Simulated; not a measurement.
{"formula": "AcAl3(BO3)4", "space_group": "R32", "property": "Bader charges", "method": {"name": "r²SCAN, with Bader's analysis of the density", "program": "our DFT code", "known_error": "In our tests on over 100 crystals, our DFT code's and VASP's mean charges of an element differed by 0.01 e in the median, and by about 0.3 e at most, in perchlorates, where our DFT code's match a calculation with all the electrons."}, "notes": ["A Bader charge is not an oxidation state: in a salt it's usually smaller, and in an alloy it also counts how the atoms share the space.", "Our own script averages the atoms' charges, and gives any maximum of the density on a bond between two like atoms of a non-metal or metalloid to those atoms.", "The values leave out spin–orbit coupling.", "The remaining notes are on the crystal's structure and ground state.", "The gap in r²SCAN is typically 20 to 30% too narrow, by our tests."], "structure": {"cell": {"a": 9.413, "c": 7.45}, "sites": [["Al", "9d", 0.5568, 0, 0], ["Ac", "3a", 0, 0, 0], ["B", "3b", 0, 0, 0.5], ["B", "9e", 0.4385, 0, 0.5], ["O", "9e", 0.5877, 0, 0.5], ["O", "9e", 0.8515, 0, 0.5], ["O", "18f", 0.0351, 0.2251, 0.1988]], "relaxed_in": "r²SCAN", "starting_structure": "a calculated one from the Alexandria database"}, "values": {"mean_charges_e": {"Al": 2.61, "Ac": 2.34, "B": 2.42, "O": -1.66}, "mean_basin_volumes_Å3": {"Al": 3.3, "Ac": 19.1, "B": 1.4, "O": 13.0}}, "ground_state": {"method": "r²SCAN", "program": "our DFT code", "energy_above_hull_meV_per_atom": 23, "magnetic_order": "none"}, "run_times": {"this_property": ["Our DFT code, r²SCAN single point with Bader charges (20 atoms, 208 k-points): 54 s on 4 vCPUs (Intel Xeon)."]}}